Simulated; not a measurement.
{"formula": "Sr3NpZr2N6", "space_group": "C2/m", "property": "relaxed structure and formation energy", "method": {"name": "r²SCAN", "program": "dft", "known_error": "On compounds of Pa to Cm in our tests, with or without rVV10, it missed over 50 measured formation enthalpies by 0.07 to 0.08 eV per atom and 147 volumes by 2.2% on average."}, "notes": ["A learned potential took the relaxation's first steps, and DFT finished it. No distortion of lower symmetry was looked for, except any that an order of spins or orbitals brings, so the crystal may be unstable against one.", "The values with spin–orbit coupling rest on a further run, with no atom moved and the spins started along c. All the others leave it out. With Pa to Cm we haven't tested the coupling's effect on the formation energy against measurement, and it can differ much between functionals and between programs.", "The hull is built from a list of measured and predicted phases of these elements, in the same method. Most of those were relaxed by a learned potential and then loosely by DFT, which in a few left the potential's cell as it was.", "In our tests the cohesive energies of 22 transition metals missed by 0.4 eV per atom on average, and a compound carries its elements' errors in proportion.", "In our tests the cohesive energies of Th to Cm missed by up to 1 eV per atom.", "A label such as Sr1 counts that element's sites, in the structure's order.", "Our list of phases has no other structure of this formula, so none was compared.", "A partly filled 5f shell has several states in r²SCAN, and a calculation can end in one that is up to 0.1 eV per atom above the lowest, with another gap and another ranking of the magnetic orders. In our tests, r²SCAN's volumes for metals with moments on uranium, plutonium or americium ran from 6% too small to 15% too large.", "The moments on neptunium are the spins alone, without the orbital moment, which opposes the spin and is usually as large or larger. The real moments on neptunium, and their order, may be quite different, and in many such metals they vanish.", "Neptunium has no stable isotope, so this crystal is radioactive.", "r²SCAN can give a metal moments that are too large, or that the real one lacks, and can choose the wrong order."], "caution": "Some of these results are doubtful; see the notes after them.", "values": {"formation_energy_eV_per_atom": -1.5, "energy_above_hull_meV_per_atom": 3, "cohesive_energy_eV_per_atom": 5.66, "band_gap_eV": 0.0, "states_at_fermi_level_per_eV_per_atom": 0.07, "unenhanced_sommerfeld_coefficient_mJ_per_K2_per_mol_of_atoms": 0.18, "density_g_per_cm3": 6.96, "volume_Å3_per_atom": 15.24, "magnetic_order": "antiferromagnetic", "kind_of_order_is_decided_in_this_method": true, "net_moment_μB_per_formula_unit": 0.0, "formation_energy_with_spin_orbit_eV_per_atom": -1.505, "band_gap_with_spin_orbit_eV": 0.0, "states_at_fermi_level_with_spin_orbit_per_eV_per_atom": 0.11, "dimensions_of_bonding": 3, "is_polar": false, "nearest_neighbours_Å": {"Zr–N": 2.3, "Np–N": 2.36, "Sr–N": 2.62}, "neighbours": {"Sr1": "6 N (2 at 2.63 and 4 at 2.68 Å) [SrN₆ octahedron, angles 80 to 100°]", "Sr2": "6 N (2 at 2.62, 2 at 2.68 and 2 at 2.70 Å) [SrN₆ octahedron, angles 80 to 101°]", "Np": "6 N at 2.36 Å and 6 Zr (4 at 3.44 and 2 at 3.45 Å) [NpN₆ octahedron, angles 83 to 97°]", "Zr": "6 N at 2.30 Å, 3 Zr (1 at 3.44 and 2 at 3.45 Å) and 3 Np (2 at 3.44 and 1 at 3.45 Å) [ZrN₆ octahedron, angles 83 to 96°]", "N1": "2 Zr at 2.30 Å, 1 Np at 2.36 Å and 3 Sr (1 at 2.63 and 2 at 2.70 Å)", "N2": "2 Zr at 2.30 Å, 1 Np at 2.36 Å and 3 Sr (1 at 2.62 and 2 at 2.68 Å)"}, "shortest_distances_of_other_pairs_Å": {"Sr–Sr": 3.42, "Sr–Zr": 3.56, "Sr–Np": 3.57}, "lowest_mixture_of_other_formulas": [{"formula": "SrZrN2", "space_group": "P4/nmm", "share_of_atoms": 0.667, "formation_energy_eV_per_atom": -1.563, "structure_is_from": "the Materials Project"}, {"formula": "SrNpN2", "space_group": "R-3m", "share_of_atoms": 0.333, "formation_energy_eV_per_atom": -1.385, "structure_is_from": "OQMD"}], "energy_above_that_mixture_meV_per_atom": 3}, "structure": {"cell": {"a": 5.965, "b": 10.336, "c": 6.254, "beta": 108.5}, "sites": [["Sr", "2a", 0, 0, 0], ["Sr", "4g", 0, 0.3309, 0], ["Np", "2d", 0, 0.5, 0.5], ["Zr", "4h", 0, 0.1665, 0.5], ["N", "4i", 0.2255, 0, 0.7009], ["N", "8j", 0.2376, 0.3294, 0.7006]], "relaxed_in": "r²SCAN", "before_relaxation": {"source": "a calculated one from the Alexandria database", "space_group": "C2/m", "cell": {"a": 5.947, "b": 10.298, "c": 6.265, "beta": 108.42}, "sites": [["Sr", "2a", 0, 0, 0], ["Sr", "4g", 0, 0.3304, 0], ["Np", "2d", 0, 0.5, 0.5], ["Zr", "4h", 0, 0.1664, 0.5], ["N", "4i", 0.2379, 0, 0.6973], ["N", "8j", 0.2298, 0.336, 0.6972]]}}, "notes_on_the_results": {"notes": ["The states at the Fermi level are averaged over about 0.1 eV. Its bands overlap so little that this average may be what gives it most of them, so they and the Sommerfeld coefficient are only rough.", "Through its 6 N, each Sr shares edges with 6 Sr, 2 Np and 4 Zr, and corners with 2 Np and 4 Zr. Through its 6 N, Np shares edges with 6 Sr and 6 Zr, and corners with 6 Sr. Through its 6 N, Zr shares edges with 6 Sr, 3 Np and 3 Zr, and corners with 6 Sr.", "The formation energy is relative to fcc Sr (ferromagnetic in r²SCAN, unlike the real metal; the moments lower that metal by about 8 meV per Sr atom), α-Np, ω-Zr (lower in r²SCAN than its usual form) and N₂ molecules.", "It has no gap, as the valence and conduction bands overlap, by at least 0.08 eV. DFT can miss strong correlation in the 5f bands of neptunium, so the real states at the Fermi level may be quite different.", "With spin–orbit coupling it has no gap, as the valence and conduction bands overlap by at least 0.12 eV. Without it there is none, as they overlap by at least 0.08 eV. The two overlaps come from different k-points, so a change in them needn't all be the coupling's.", "Its bands, in r²SCAN, touch or overlap only slightly, and that functional can close a real gap."]}, "run_times": {"relaxation_and_ground_state": ["The learned potential PET-OMat, first guess at the structure, which DFT may not use (12 atoms): 10 s on 4 vCPUs (AMD EPYC).", "r²SCAN single point, 2 runs (12 atoms): 44 s (192 k-points, light settings) and 74 s (60 k-points, spin-polarised) on 4 vCPUs (Intel Xeon).", "r²SCAN single point, 10 runs (spin-polarised): from 17 s (12 atoms, 192 k-points, light settings) to 7.1 min (24 atoms, 288 k-points) on 16 vCPUs, summing to 24 min.", "r²SCAN relaxation, 4 runs: from 88 s (12 atoms, 240 k-points, 8 steps) to 6.8 min (24 atoms, 120 k-points, spin-polarised, 4 steps) on 16 vCPUs, summing to 17 min.", "r²SCAN single point with band energies, 2 runs (24 atoms, 288 k-points, spin-polarised): 4.9 min (bands at 186 k-points) and 6.0 min (bands at 25 k-points) on 32 vCPUs.", "r²SCAN single point with density of states (24 atoms, 60 k-points, 480-point k-mesh for the density of states, spin-polarised): 2.2 min on 16 vCPUs (AMD EPYC).", "r²SCAN+SOC single point with density of states (24 atoms, 60 k-points, 480-point k-mesh for the density of states): 31 min on 16 vCPUs (Intel Xeon).", "r²SCAN+SOC single point with band energies (24 atoms, 60 k-points, bands at 11 k-points): 23 min on 16 vCPUs (Intel Xeon).", "Together these used 32 vCPU-hours."]}}